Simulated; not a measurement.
{"formula": "Lu5Si3", "space_group": "P6_3/mcm", "property": "relaxed structure and ground state", "method": {"name": "PBEsol", "program": "VASP 6.6.1", "in_general": "The crystal is relaxed with density functional theory in VASP, a plane-wave PAW code, using PBEsol, a GGA functional, with spin. DFT starts from a learned potential's guess (PET-MAD or PET-OMat) where that lies near the starting structure, and from the starting structure too where the guess goes far. A few collinear magnetic orders are tried wherever a moment survives, and the relaxation keeps the starting symmetry unless such an order lowers it. All this is at 0 K, for perfectly ordered crystals, without zero-point energy, spin–orbit coupling, a Hubbard U or long-range dispersion forces. VASP gives the energies, forces and stresses, and our own optimiser moves the atoms and the cell, with the stress corrected for the finite cutoff."}, "values": {"volume_Å3_per_atom": 21.69, "density_g_per_cm3": 9.18, "formation_energy_eV_per_atom": -0.739, "band_gap_eV": 0.0, "magnetic_order": "none"}, "structure": {"cell": {"a": 8.135, "c": 6.056}, "sites": [["Lu", "4d", "1/3", "2/3", 0], ["Lu", "6g", 0.2418, 0, 0.25], ["Si", "6g", 0.6046, 0, 0.25]], "relaxed_in": "PBEsol", "starting_structure": "a measured one from the Crystallography Open Database", "before_relaxation": {"space_group": "P6_3/mcm", "cell": {"a": 8.2, "c": 6.142}, "sites": [["Lu", "4d", "1/3", "2/3", 0], ["Lu", "6g", 0.2412, 0, 0.25], ["Si", "6g", 0.6045, 0, 0.25]]}}, "measured": ["Measured at an unlisted temperature: a = 8.200 Å and c = 6.142 Å (Zeitschrift für Naturforschung B 59, 969, 2004; COD 7222809). The relaxed volume is 3.0% smaller. In the measured cell, the relaxed fractional coordinates put every atom within 0.01 Å of its measured place."], "notes_on_the_results": {"notes": ["Relaxed Lu₅Si₃: space group P6_3/mcm, 16 atoms in the primitive cell, 21.69 Å³ per atom, 9.18 g/cm³", "Neighbours: Lu1 has 6 Si at 2.92 Å and 8 Lu (2 at 3.03 and 6 at 3.50 Å). Lu2 has 5 Si (2 at 2.81, 1 at 2.95 and 2 at 3.28 Å) and 10 Lu (2 at 3.41, 4 at 3.50 and 4 at 3.61 Å). Si has 9 Lu at 2.81 to 3.28 Å. The shortest Si–Si distance is 3.47 Å.", "Formation energy: −0.739 eV per atom, from hcp Lu (space group P6_3/mmc) and Si (space group Fd-3m).", "Magnetism: no moments. No lower state came from starting with parallel spins.", "Band gap (PBEsol): none, so it is a metal. The density of states at the Fermi level, averaged over about 0.1 eV, is 0.52 per eV per atom."]}, "run_times": {"this_calculation": ["The learned potential PET-MAD, first guess at the structure, which DFT may not use (16 atoms): 11 s on 4 vCPUs (AMD EPYC).", "VASP, PBEsol single point, 4 runs (16 atoms): from 73 s (96 k-points, light settings) to 2.2 min (96 k-points, spin-polarised, light settings) on 32 vCPUs (AMD EPYC), summing to 7.1 min.", "The learned potential PET-OMat, finite-difference Hessian to precondition DFT's relaxation (16 atoms): 10 s on 4 vCPUs (AMD EPYC).", "VASP, PBEsol relaxation (16 atoms, 80 k-points, 4 steps): 5.2 min on 32 vCPUs (AMD EPYC).", "VASP, PBEsol single point with band energies (16 atoms, 175 k-points, bands at 64 k-points): 4.0 min on 32 vCPUs (AMD EPYC).", "Together these used 8.8 vCPU-hours."]}}